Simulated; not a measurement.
{"formula": "MgMn2O4", "space_group": "I4_1/a", "property": "phonon spectrum", "method": {"name": "harmonic phonons by finite displacements in r²SCAN+U", "program": "The DFT code for the forces and phonopy 4.13 for the interpolation, with our own scripts for the force constants and sums", "known_error": "In our tests of r²SCAN on magnetic insulators, mostly with a U, the highest optical frequency at Γ, without any longitudinal shift, was typically 1% from the measured one and at worst 35% (17 crystals), and the entropy, which lacks the spins' part, up to 22% too low (4)."}, "notes": ["The force constants are from frozen waves at 4 distinct wavevectors, on a superlattice that is at least 11 Å across.", "The LO–TO splitting is from Born charges and ε∞ found by perturbation theory with PBEsol+U, on the crystal as relaxed in PBEsol+U, with a U of 3.9 eV on Mn, so the longitudinal modes and the highest frequency are less sure than the rest.", "The optical frequencies at Γ are without the shift of the longitudinal modes.", "The sums over the modes are given whether or not the crystal survives to each temperature, and leave out anharmonicity, thermal expansion and the spins' part.", "An instability between the calculated wavevectors could be missed, as could a weak one to a uniform strain.", "The Debye temperature is that of a Debye spectrum with the same mean frequency, and can lie far from the usual one, which rests on the sound waves.", "The dispersion's lines are in the reciprocal axes of the conventional cell, and run from Γ up to the wave that doubles the primitive cell. A point with * is interpolated, which is least sure for the lowest branches, and can make a real mode imaginary. At ζ = 0 the longitudinal modes have their shift for that direction.", "Wavevectors q are in the reciprocal axes of the conventional cell.", "The remaining notes are on the crystal's structure and ground state.", "In our tests on oxides, the gap in r²SCAN with a U missed measured ones by 0.5 eV on average, and was about as often too wide as too narrow.", "r²SCAN+U can choose the wrong magnetic order, or give one to a crystal that really has none."], "caution": "The crystal's structure or ground state is in some doubt; see the notes after the results.", "values": {"has_imaginary_modes": false, "highest_frequency_cm-1": 709, "optical_frequencies_at_gamma_cm-1": [149, 180, 180, 210, 229, 229, 230, 247, 256, 256, 259, 285, 304, 305, 305, 351, 352, 352, 379, 382, 402, 402, 426, 438, 467, 467, 481, 481, 513, 526, 529, 585, 603, 603, 604, 604, 604, 626, 651], "highest_longitudinal_frequency_at_gamma_cm-1": 709, "frequencies_at_zone_boundary_cm-1": {"q = (1/2, 0, 1/2)": [93, 105, 142, 153, 159, 194, 210, 217, 228, 236, 245, 273, 275, 297, 301, 312, 312, 314, 333, 338, 361, 364, 373, 397, 404, 432, 434, 457, 475, 498, 499, 516, 552, 555, 583, 584, 596, 597, 610, 623, 666, 680], "q = (1/2, 1/2, 0)": [131, 131, 145, 145, 201, 201, 221, 221, 227, 227, 259, 259, 285, 285, 296, 296, 324, 324, 338, 338, 370, 370, 379, 379, 393, 393, 449, 449, 500, 500, 528, 528, 558, 558, 586, 586, 597, 597, 629, 629, 635, 635], "q = (0, 0, 1)": [137, 137, 162, 162, 173, 173, 227, 227, 237, 237, 243, 243, 274, 274, 289, 289, 305, 305, 342, 342, 355, 355, 377, 377, 415, 415, 456, 456, 478, 478, 538, 538, 576, 576, 578, 578, 592, 592, 614, 614, 652, 652]}, "dispersion_cm-1": {"(ζ, 0, 0)": {"ζ = 0": [0, 0, 0, 149, 180, 180, 210, 229, 230, 231, 247, 256, 256, 259, 285, 304, 305, 340, 351, 352, 352, 379, 382, 401, 408, 425, 438, 467, 467, 481, 513, 526, 529, 571, 585, 603, 603, 604, 604, 626, 651, 652], "ζ = 1/2*": [78, 122, 159, 164, 178, 188, 201, 204, 227, 239, 250, 277, 280, 282, 290, 295, 306, 333, 337, 346, 346, 368, 383, 398, 400, 419, 434, 471, 478, 483, 521, 525, 529, 563, 591, 593, 597, 600, 613, 638, 642, 656], "ζ = 1": [137, 137, 162, 162, 173, 173, 227, 227, 237, 237, 243, 243, 274, 274, 289, 289, 305, 305, 342, 342, 355, 355, 377, 377, 415, 415, 456, 456, 478, 478, 538, 538, 576, 576, 578, 578, 592, 592, 614, 614, 652, 652]}, "(ζ, ζ, 0)": {"ζ = 0": [0, 0, 0, 149, 180, 180, 210, 229, 230, 231, 247, 256, 256, 259, 285, 304, 305, 340, 351, 352, 352, 379, 382, 401, 408, 425, 438, 467, 467, 481, 513, 526, 529, 571, 585, 603, 603, 604, 604, 626, 651, 652], "ζ = 1/4*": [78, 86, 125, 150, 174, 192, 204, 221, 233, 235, 242, 255, 274, 288, 289, 311, 317, 326, 335, 343, 358, 370, 387, 398, 408, 417, 424, 470, 484, 493, 513, 522, 529, 567, 582, 594, 606, 608, 613, 627, 644, 650], "ζ = 1/2": [131, 131, 145, 145, 201, 201, 221, 221, 227, 227, 259, 259, 285, 285, 296, 296, 324, 324, 338, 338, 370, 370, 379, 379, 393, 393, 449, 449, 500, 500, 528, 528, 558, 558, 586, 586, 597, 597, 629, 629, 635, 635]}, "(0, 0, ζ)": {"ζ = 0": [0, 0, 0, 149, 180, 180, 212, 229, 229, 230, 247, 256, 256, 259, 285, 304, 305, 305, 351, 352, 352, 382, 401, 401, 402, 426, 438, 467, 467, 481, 481, 526, 529, 558, 585, 603, 603, 604, 604, 626, 651, 709], "ζ = 1/2*": [87, 87, 138, 156, 169, 169, 210, 216, 222, 222, 244, 258, 258, 274, 295, 296, 296, 304, 359, 359, 366, 373, 390, 396, 396, 421, 432, 468, 468, 502, 502, 513, 548, 558, 592, 592, 596, 605, 605, 617, 649, 697], "ζ = 1": [137, 137, 162, 162, 173, 173, 227, 227, 237, 237, 243, 243, 274, 274, 289, 289, 305, 305, 342, 342, 355, 355, 377, 377, 415, 415, 456, 456, 478, 478, 538, 538, 576, 576, 578, 578, 592, 592, 614, 614, 652, 652]}}, "density_of_states": {"bin_width_cm-1": 40, "percent_of_modes": [0, 1, 2, 5, 6, 8, 7, 10, 8, 9, 5, 5, 5, 6, 10, 7, 4, 1]}, "mean_frequency_cm-1": 381, "mean_frequency_by_element_cm-1": {"Mg": 333, "Mn": 281, "O": 443}, "debye_temperature_of_the_mean_frequency_K": 731, "widest_gap_cm-1": 0, "zero_point_energy_meV_per_atom": 70.8, "vibrational_free_energy_meV_per_atom": {"50 K": 71, "100 K": 70, "200 K": 64, "298 K": 51, "600 K": -25, "1000 K": -180}, "vibrational_entropy_J_per_K_mol_atoms": {"50 K": 0.5, "100 K": 2.7, "200 K": 9.5, "298 K": 16.1, "600 K": 30.9, "1000 K": 43.1}, "isochoric_heat_capacity_J_per_K_mol_atoms": {"50 K": 1.4, "100 K": 5.8, "200 K": 14.1, "298 K": 18.6, "600 K": 23.0, "1000 K": 24.2}, "isochoric_specific_heat_at_298_K_J_per_g_K": 0.658, "mean_on_site_force_constant_N_per_m": {"Mg": 179, "Mn": 323, "O": 206}, "rms_displacement_along_one_axis_at_298_K_Å": {"Mg": 0.073, "Mn": 0.065, "O": 0.075}, "rms_displacement_along_one_axis_at_0_K_Å": {"Mg": 0.049, "Mn": 0.038, "O": 0.054}, "rms_displacement_by_axis_at_298_K_Å": {"Mg": {"c": 0.071, "perpendicular to c": 0.074}, "Mn": {"c": 0.06, "perpendicular to c": 0.067}, "O": {"c": 0.069, "perpendicular to c": 0.078}}}, "structure": {"origin_choice": 2, "cell": {"a": 6.098, "c": 8.138}, "sites": [["Mg", "4a", 0, 0.25, 0.125], ["Mn", "8d", 0, 0, 0.5], ["O", "16f", 0.0294, 0.0146, 0.7343]], "relaxed_in": "r²SCAN+U (U = 1.7 eV on Mn)", "starting_structure": "a calculated one from the Materials Project"}, "ground_state": {"method": "r²SCAN+U", "program": "dft", "energy_above_hull_meV_per_atom": 18, "magnetic_order": "antiferromagnetic"}, "notes_on_the_results": {"notes": ["The zone's boundary is listed only where a wave doubles the cell. The softest mode there has 64% of its kinetic energy on Mn and 30% on O, and moves the atoms mostly perpendicular to c. Mn moves furthest.", "The spectrum has no gap wider than 6 cm⁻¹.", "The forces are those of its calculated antiferromagnetic order at 0 K.", "The remaining notes are on the crystal's structure and ground state.", "The crystal lies 18 meV per atom above another structure of this formula, a measured one (COD 1528844) in space group I4_1/amd.", "In rougher runs, whose k-points may differ, another magnetic order lies only 0.8 meV per Mn below the one that is given, and has a gap in r²SCAN+U that is about 0.4 eV wider."]}, "run_times": {"this_property": ["r²SCAN+U single point, 56 runs (spin-polarised): from 29 s (14 atoms, 6×6×6 k-mesh) to 2.7 min (28 atoms, 108 k-points) on 16 vCPUs (Intel Xeon), summing to 71 min.", "PBEsol+U single point, 4 runs (14 atoms, spin-polarised): from 10 s (45 k-points, light settings) to 18 s (4×4×4 k-mesh) on 4 vCPUs (Intel Xeon), summing to 56 s.", "PBEsol+U single point (14 atoms, 288 k-points, spin-polarised): 18 s on 16 vCPUs (Intel Xeon).", "PBEsol+U search for the lowest filling of the orbitals, 2 runs (14 atoms, 16 k-points, spin-polarised, light settings): 10 s each on 4 vCPUs (Intel Xeon).", "PBEsol+U relaxation (14 atoms, 4×4×4 k-mesh, spin-polarised, 6 steps): 13 s on 16 vCPUs (Intel Xeon).", "PBEsol+U single point with band energies, 4 runs (14 atoms, 288 k-points, spin-polarised): from 11 s (bands at 65 k-points) to 22 s (bands at 15 k-points) on 16 vCPUs (Intel Xeon), summing to 66 s.", "PBEsol+U DFPT permittivity and Born charges with their ground state (14 atoms, 144 k-points, further k-points of its own for the field's response, spin-polarised): 34 s on 16 vCPUs (Intel Xeon).", "phonopy, phonon spectrum and thermal properties from given force constants (14 atoms): 6 s on 4 vCPUs (AMD EPYC).", "phonopy, phonon density of states from given force constants (14 atoms): 3 s on 4 vCPUs (AMD EPYC).", "phonopy, phonon dispersion from given force constants (14 atoms): 1 s on 4 vCPUs (AMD EPYC).", "Together these used 20 vCPU-hours."]}}